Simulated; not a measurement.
{"material": "Au₅Sn on InGaP₂(110)", "family": "metallic compounds on III–V and II–VI semiconductors", "design": {"semiconductor": "InGaP2", "face": "(110)", "contact": "Au5Sn"}, "name": "Au₅Sn on InGaP₂(110)", "semiconductor": "InGaP2", "semiconductor_face": "(110)", "contact": "Au5Sn", "contact_structure": "relaxed from COD 1510571", "contact_space_group": "R32", "spin": "none, so any magnetic order is left out", "terminating_element": null, "segregated_element": null, "method": "Periodic cells of alternating semiconductor and contact, each with two interfaces and its own orientation of the contact, which takes the strain. The learned potential PET-MAD chose each cell's endings and arrangement. Our DFT code then relaxed all but the semiconductor's middle in r²SCAN (PAW, 480 eV). A barrier joins r²SCAN's Fermi level to the bulk's HSE06 band edges through the electrostatic potential in that middle, with spin–orbit coupling in the valence edge. It and the interface energy are means of the cell's two interfaces. The interface energy is against the bulk semiconductor and the strained contact, whose strain energy is the learned potential's, at the chemical potentials given, which are in the middle of any range that is left free, and against the pure element for any added atoms. That with no reservoir has each cell at the potentials that favour it least, of those that the two crystals allow with the difference between the two mixed elements held as given. A relaxation has settled once its forces are under 0.12 eV/Å and the next step promises under 0.03 eV, or once they are under 0.35 eV/Å and two steps have gained under 0.03 eV.", "check_against_measurements": {"summary": "This method failed its comparison with measurements on such contacts. Against 47 published barriers of cleanly laid contacts on III–V crystals, nearly all pure metals and two on an antimony-covered face, it was 0.30 eV off (root mean square), and 0.19 eV too low on average. The difference between two contacts on one crystal was 0.22 eV off, which is worse than the 0.17 eV of predicting none, though the difference between two semiconductors under one metal did beat that. These compounds, the ordered alloys and interface energies are unchecked. So these values are this method's, and aren't known to be a real contact's.", "properties": {}}, "notes": ["every interface is clean and at 0 K; the search lets the outer 3 to 4 Å of each crystal mix, which for a reactive metal can take up most or all of the contact, as that may be only 11 Å thick", "the search is short and can miss the lowest arrangement, and the barriers have no image lowering or band bending", "the k-mesh is shifted to leave out the zone's centre, so states at a band's very edge aren't sampled; a negative barrier means that the Fermi level lies in the band, and its size is rough", "VASP supplied the band edges' small steps from the k-mesh to the true extrema, and the spin–orbit shift", "the two mixed elements' chemical potentials differ as the energies of formation of InP and GaP do, or as nearly as the contact allows", "InGaP₂ is an ordered crystal, which stands for the alloy with equal parts"], "electron_barrier_eV": 1.08, "hole_barrier_eV": 0.65, "hse06_band_gap_eV": 1.73, "interface_energy_J_per_m2": 0.34, "interface_energy_with_no_reservoir_J_per_m2": 0.37, "values_are": "means over the cells", "cells_without_a_result": 0, "barrier_standard_error_eV": 0.1, "barrier_standard_error_is": "from the 0.14 eV by which such a contact's cells usually scatter", "chemical_potentials_against_the_elements_eV": {"In": -0.35, "Ga": -0.64, "P": -0.35, "Au": -0.02, "Sn": -0.09}, "cells": [{"contact_face": "(01-12)", "contact_strains_percent": [0.6, -2.4], "area_angstrom2": 114.3, "formula": "Au61Ga30In36P65Sn16", "electron_barrier_eV": 1.04, "hole_barrier_eV": 0.7, "interface_energy_J_per_m2": 0.37, "rough_electron_barriers_at_the_semiconductors_upper_and_lower_faces_from_the_field_in_its_middle_eV": [1.13, 0.95], "k_mesh": [6, 2, 1], "largest_force_eV_per_angstrom": 0.038, "relaxation_settled": true, "thickest_mixed_layer_angstrom": 0.6, "contact_atoms": 77, "contact_atoms_over_3.6_angstrom_from_the_semiconductors": 53, "structure_from_the_learned_potential": {"lattice_angstrom": [[0.0, 5.714, 0.0], [-20.01, 0.0, 0.0], [-1.804, 0.887, 40.127]], "species": ["Au", "Au", "Au", "Au", "Au", "Au", "Au", "Au", "Au", "Au", "Au", "Au", "Au", "Au", "Au", "Au", "Au", "Sn", "Sn", "Au", "Sn", "Sn", "In", "In", "In", "In", "P", "In", "P", "P", "P", "P", "P", "P", "P", "P", "P", "Ga", "Ga", "Ga", "Ga", "Ga", "In", "In", "In", "In", "In", "P", "P", "P", "P", "P", "Ga", "P", "Ga", "P", "Ga", "P", "Ga", "P", "Ga", "P", "P", "In", "P", "In", "P", "In", "P", "In", "P", "In", "Ga", "P", "Ga", "P", "Ga", "P", "Ga", "P", "Ga", "P", "P", "In", "P", "In", "P", "In", "P", "In", "P", "In", "Ga", "P", "Ga", "P", "Ga", "P", "Ga", "P", "Ga", "P", "P", "In", "P", "In", "P", "In", "P", "In", "P", "In", "Ga", "P", "Ga", "P", "Ga", "P", "Ga", "P", "Ga", "P", "P", "P", "P", "P", "P", "In", "In", "In", "In", "In", "Ga", "Ga", "Ga", "Ga", "Ga", "P", "P", "P", "P", "P", "P", "P", "P", "P", "P", "In", "In", "In", "In", "In", "Au", "In", "Sn", "Sn", "Sn", "Au", "Au", "Au", "Au", "Au", "Sn", "Au", "Au", "Au", "Au", "Au", "Au", "Au", "Au", "Au", "Au", "Au", "Au", "Au", "Sn", "Sn", "Sn", "Sn", "Au", "Au", "Au", "Au", "Au", "Au", "Au", "Au", "Au", "Au", "Au", "Au", "Au", "Au", "Au", "Au", "Au", "Au", "Au", "Au", "Sn", "Sn", "Sn", "Sn", "Au", "Au", "Au", "Au"], "cartesian_positions_angstrom": [[-14.801, 0.608, -16.974], [-4.68, 0.808, -16.817], [-19.8, 0.722, -16.79], [-10.585, 3.876, -16.63], [-9.67, 0.861, -16.529], [-1.154, 3.913, -15.902], [-15.852, 2.961, -15.729], [-18.329, 4.233, -15.57], [-6.425, 4.525, -15.53], [-13.399, 4.286, -15.544], [-3.975, 3.24, -15.333], [-8.613, 2.854, -14.758], [-1.936, 1.607, -14.555], [-18.021, 1.556, -14.591], [-6.162, 1.593, -14.483], [-11.368, 2.481, -14.372], [-13.892, 1.356, -14.436], [-16.009, 5.362, -14.269], [-4.036, 5.644, -14.088], [-8.615, 5.78, -14.044], [-11.435, 5.497, -14.048], [-0.032, 5.605, -13.946], [-6.107, 2.883, -12.141], [-17.952, 2.71, -12.175], [-2.038, 2.791, -12.113], [-13.907, 2.764, -12.161], [-8.042, 4.524, -12.039], [-9.923, 2.825, -11.986], [-15.958, 4.278, -11.923], [-4.032, 4.357, -11.856], [-19.978, 4.256, -11.809], [-11.96, 4.359, -11.789], [-6.015, 1.333, -10.08], [-1.999, 1.279, -10.049], [-17.995, 1.258, -10.066], [-13.999, 1.295, -10.052], [-9.986, 1.287, -9.993], [-7.996, 5.705, -9.98], [-4.023, 5.73, -9.938], [-15.983, 5.676, -9.991], [0.007, 5.692, -9.923], [-12.0, 5.732, -9.897], [-6.004, 2.842, -8.03], [-17.993, 2.826, -8.048], [-2.005, 2.846, -8.032], [-14.012, 2.841, -8.033], [-9.991, 2.868, -8.007], [-7.987, 4.408, -7.988], [-4.006, 4.402, -7.98], [-16.006, 4.395, -7.991], [0.008, 4.378, -7.966], [-12.007, 4.392, -7.954], [-16.008, 0.0, -6.003], [-18.009, 1.308, -6.003], [-12.006, 0.0, -6.003], [-14.007, 1.308, -6.003], [-8.004, 0.0, -6.003], [-10.005, 1.308, -6.003], [-4.002, 0.0, -6.003], [-6.003, 1.308, -6.003], [0.0, 0.0, -6.003], [-2.001, 1.308, -6.003], [-16.008, 4.406, -4.002], [-18.009, 2.857, -4.002], [-12.006, 4.406, -4.002], [-14.007, 2.857, -4.002], [-8.004, 4.406, -4.002], [-10.005, 2.857, -4.002], [-4.002, 4.406, -4.002], [-6.003, 2.857, -4.002], [0.0, 4.406, -4.002], [-2.001, 2.857, -4.002], [-16.008, 0.0, -2.001], [-18.009, 1.308, -2.001], [-12.006, 0.0, -2.001], [-14.007, 1.308, -2.001], [-8.004, 0.0, -2.001], [-10.005, 1.308, -2.001], [-4.002, 0.0, -2.001], [-6.003, 1.308, -2.001], [0.0, 0.0, -2.001], [-2.001, 1.308, -2.001], [-16.008, 4.406, 0.0], [-18.009, 2.857, 0.0], [-12.006, 4.406, 0.0], [-14.007, 2.857, 0.0], [-8.004, 4.406, 0.0], [-10.005, 2.857, 0.0], [-4.002, 4.406, 0.0], [-6.003, 2.857, 0.0], [0.0, 4.406, 0.0], [-2.001, 2.857, 0.0], [-16.008, 0.0, 2.001], [-18.009, 1.308, 2.001], [-12.006, 0.0, 2.001], [-14.007, 1.308, 2.001], [-8.004, 0.0, 2.001], [-10.005, 1.308, 2.001], [-4.002, 0.0, 2.001], [-6.003, 1.308, 2.001], [0.0, 0.0, 2.001], [-2.001, 1.308, 2.001], [-16.008, 4.406, 4.002], [-18.009, 2.857, 4.002], [-12.006, 4.406, 4.002], [-14.007, 2.857, 4.002], [-8.004, 4.406, 4.002], [-10.005, 2.857, 4.002], [-4.002, 4.406, 4.002], [-6.003, 2.857, 4.002], [0.0, 4.406, 4.002], [-2.001, 2.857, 4.002], [-16.008, 0.0, 6.003], [-18.009, 1.308, 6.003], [-12.006, 0.0, 6.003], [-14.007, 1.308, 6.003], [-8.004, 0.0, 6.003], [-10.005, 1.308, 6.003], [-4.002, 0.0, 6.003], [-6.003, 1.308, 6.003], [0.0, 0.0, 6.003], [-2.001, 1.308, 6.003], [-16.002, 4.371, 7.926], [-0.023, 4.381, 7.964], [-12.0, 4.403, 7.972], [-4.008, 4.382, 7.982], [-8.007, 4.396, 7.989], [-18.024, 2.858, 8.007], [-13.991, 2.849, 8.021], [-10.005, 2.837, 8.048], [-6.014, 2.828, 8.061], [-2.014, 2.814, 8.066], [-16.006, 5.699, 9.865], [-19.986, 5.672, 9.944], [-12.031, 5.708, 9.954], [-4.012, 5.687, 9.966], [-8.028, 5.699, 9.982], [-18.009, 1.273, 9.974], [-14.026, 1.313, 10.035], [-10.028, 1.295, 10.075], [-6.013, 1.278, 10.095], [-1.988, 1.245, 10.096], [-16.035, 4.459, 11.844], [-19.933, 4.231, 11.83], [-3.988, 4.262, 11.85], [-12.063, 4.387, 11.898], [-8.048, 4.325, 11.91], [-17.864, 2.715, 12.077], [-14.063, 2.821, 12.114], [-10.092, 2.815, 12.147], [-1.951, 2.709, 12.189], [-6.05, 2.76, 12.203], [-16.694, 0.478, 13.366], [-12.182, 5.897, 13.992], [-19.596, 5.427, 14.089], [-3.864, 5.396, 14.142], [-8.152, 5.514, 14.204], [-10.065, 1.768, 14.596], [-0.4, 2.229, 14.553], [-14.306, 1.803, 14.637], [-6.016, 1.556, 14.602], [-3.206, 2.245, 14.644], [-14.961, 4.512, 14.944], [-17.569, 2.474, 14.909], [-5.998, 4.295, 15.437], [-1.745, 4.469, 15.622], [-10.443, 4.371, 15.562], [-17.505, 5.139, 15.917], [-8.187, 2.926, 16.298], [-20.027, 0.508, 16.998], [-14.788, 0.509, 17.141], [-5.002, 0.647, 17.094], [-19.276, 3.271, 17.032], [-3.992, 3.353, 17.11], [-13.925, 3.286, 17.211], [-9.892, 0.797, 17.209], [-17.396, 1.347, 18.123], [-2.381, 1.302, 18.199], [-7.388, 1.382, 18.417], [-12.314, 1.36, 18.407], [-16.492, 4.088, 18.339], [-1.56, 4.128, 18.464], [-6.6, 4.241, 18.339], [-11.418, 4.223, 18.232], [-19.021, 4.919, 19.486], [-4.061, 5.02, 19.508], [-9.061, 5.018, 19.587], [-13.944, 4.916, 19.634], [-19.939, 2.006, 19.618], [-4.894, 2.164, 19.686], [-9.905, 2.262, 19.774], [-14.918, 2.072, 19.714], [-17.494, 2.894, 20.872], [-2.395, 2.942, 20.952], [-7.394, 3.064, 20.93], [-12.305, 3.028, 21.11], [-1.574, 5.688, 20.926], [-6.558, 5.782, 20.972], [-11.46, 5.808, 20.988], [-16.55, 5.651, 20.816], [-19.872, 3.548, 22.241], [-4.795, 3.756, 22.202], [-9.652, 3.943, 22.554], [-14.957, 3.688, 22.232], [-19.07, 0.649, 22.076], [-4.019, 0.819, 22.142], [-9.028, 1.043, 22.233], [-13.968, 0.926, 22.129]]}, "structure_relaxed_in_r2scan": {"lattice_angstrom": [[0.0, 5.714, 0.0], [-20.01, 0.0, 0.0], [-1.879, 0.957, 40.255]], "species": ["Au", "Au", "Au", "Au", "Au", "Au", "Au", "Au", "Au", "Au", "Au", "Au", "Au", "Au", "Au", "Au", "Au", "Sn", "Sn", "Au", "Sn", "Sn", "In", "In", "In", "In", "P", "In", "P", "P", "P", "P", "P", "P", "P", "P", "P", "Ga", "Ga", "Ga", "Ga", "Ga", "In", "In", "In", "In", "In", "P", "P", "P", "P", "P", "Ga", "P", "Ga", "P", "Ga", "P", "Ga", "P", "Ga", "P", "P", "In", "P", "In", "P", "In", "P", "In", "P", "In", "Ga", "P", "Ga", "P", "Ga", "P", "Ga", "P", "Ga", "P", "P", "In", "P", "In", "P", "In", "P", "In", "P", "In", "Ga", "P", "Ga", "P", "Ga", "P", "Ga", "P", "Ga", "P", "P", "In", "P", "In", "P", "In", "P", "In", "P", "In", "Ga", "P", "Ga", "P", "Ga", "P", "Ga", "P", "Ga", "P", "P", "P", "P", "P", "P", "In", "In", "In", "In", "In", "Ga", "Ga", "Ga", "Ga", "Ga", "P", "P", "P", "P", "P", "P", "P", "P", "P", "P", "In", "In", "In", "In", "In", "Au", "In", "Sn", "Sn", "Sn", "Au", "Au", "Au", "Au", "Au", "Sn", "Au", "Au", "Au", "Au", "Au", "Au", "Au", "Au", "Au", "Au", "Au", "Au", "Au", "Sn", "Sn", "Sn", "Sn", "Au", "Au", "Au", "Au", "Au", "Au", "Au", "Au", "Au", "Au", "Au", "Au", "Au", "Au", "Au", "Au", "Au", "Au", "Au", "Au", "Sn", "Sn", "Sn", "Sn", "Au", "Au", "Au", "Au"], "cartesian_positions_angstrom": [[-14.795, 0.579, -17.023], [-4.659, 0.836, -16.854], [-19.739, 0.663, -16.853], [-10.508, 3.899, -16.726], [-9.504, 0.78, -16.539], [-1.175, 4.021, -15.877], [-15.83, 2.994, -15.752], [-18.31, 4.282, -15.546], [-6.415, 4.525, -15.503], [-13.354, 4.269, -15.665], [-3.925, 3.357, -15.464], [-8.613, 2.818, -14.74], [-1.959, 1.68, -14.571], [-18.007, 1.606, -14.619], [-6.133, 1.639, -14.509], [-11.359, 2.484, -14.492], [-13.862, 1.342, -14.478], [-15.999, 5.422, -14.237], [-4.052, 5.701, -14.072], [-8.574, 5.74, -14.002], [-11.444, 5.491, -14.059], [-0.029, 5.699, -13.926], [-6.123, 2.87, -12.125], [-17.985, 2.695, -12.162], [-2.048, 2.814, -12.105], [-13.933, 2.721, -12.175], [-8.071, 4.498, -11.993], [-9.944, 2.796, -12.043], [-15.981, 4.257, -11.928], [-4.052, 4.363, -11.878], [-19.99, 4.279, -11.835], [-11.982, 4.344, -11.81], [-6.024, 1.326, -10.066], [-2.009, 1.277, -10.059], [-18.001, 1.249, -10.055], [-14.008, 1.279, -10.05], [-10.007, 1.284, -10.015], [-8.009, 5.711, -9.964], [-4.032, 5.716, -9.942], [-15.99, 5.652, -9.992], [-0.0, 5.682, -9.924], [-12.01, 5.705, -9.903], [-6.01, 2.846, -8.026], [-17.998, 2.823, -8.045], [-2.011, 2.84, -8.035], [-14.018, 2.831, -8.036], [-10.002, 2.858, -8.019], [-8.001, 4.402, -7.987], [-4.009, 4.398, -7.976], [-16.011, 4.385, -7.986], [0.002, 4.372, -7.965], [-12.014, 4.382, -7.952], [-16.008, 0.0, -6.003], [-18.009, 1.308, -6.003], [-12.006, 0.0, -6.003], [-14.007, 1.308, -6.003], [-8.004, 0.0, -6.003], [-10.005, 1.308, -6.003], [-4.002, 0.0, -6.003], [-6.003, 1.308, -6.003], [0.0, 0.0, -6.003], [-2.001, 1.308, -6.003], [-16.008, 4.406, -4.002], [-18.009, 2.857, -4.002], [-12.006, 4.406, -4.002], [-14.007, 2.857, -4.002], [-8.004, 4.406, -4.002], [-10.005, 2.857, -4.002], [-4.002, 4.406, -4.002], [-6.003, 2.857, -4.002], [0.0, 4.406, -4.002], [-2.001, 2.857, -4.002], [-16.008, 0.0, -2.001], [-18.009, 1.308, -2.001], [-12.006, 0.0, -2.001], [-14.007, 1.308, -2.001], [-8.004, 0.0, -2.001], [-10.005, 1.308, -2.001], [-4.002, 0.0, -2.001], [-6.003, 1.308, -2.001], [0.0, 0.0, -2.001], [-2.001, 1.308, -2.001], [-16.008, 4.406, 0.0], [-18.009, 2.857, 0.0], [-12.006, 4.406, 0.0], [-14.007, 2.857, 0.0], [-8.004, 4.406, 0.0], [-10.005, 2.857, 0.0], [-4.002, 4.406, 0.0], [-6.003, 2.857, 0.0], [0.0, 4.406, 0.0], [-2.001, 2.857, 0.0], [-16.008, 0.0, 2.001], [-18.009, 1.308, 2.001], [-12.006, 0.0, 2.001], [-14.007, 1.308, 2.001], [-8.004, 0.0, 2.001], [-10.005, 1.308, 2.001], [-4.002, 0.0, 2.001], [-6.003, 1.308, 2.001], [0.0, 0.0, 2.001], [-2.001, 1.308, 2.001], [-16.008, 4.406, 4.002], [-18.009, 2.857, 4.002], [-12.006, 4.406, 4.002], [-14.007, 2.857, 4.002], [-8.004, 4.406, 4.002], [-10.005, 2.857, 4.002], [-4.002, 4.406, 4.002], [-6.003, 2.857, 4.002], [0.0, 4.406, 4.002], [-2.001, 2.857, 4.002], [-16.008, 0.0, 6.003], [-18.009, 1.308, 6.003], [-12.006, 0.0, 6.003], [-14.007, 1.308, 6.003], [-8.004, 0.0, 6.003], [-10.005, 1.308, 6.003], [-4.002, 0.0, 6.003], [-6.003, 1.308, 6.003], [0.0, 0.0, 6.003], [-2.001, 1.308, 6.003], [-16.002, 4.371, 7.92], [-0.021, 4.381, 7.957], [-12.006, 4.396, 7.969], [-4.008, 4.379, 7.975], [-8.01, 4.393, 7.985], [-18.023, 2.86, 8.005], [-13.996, 2.844, 8.025], [-10.011, 2.839, 8.043], [-6.016, 2.831, 8.055], [-2.008, 2.82, 8.057], [-16.006, 5.689, 9.858], [-19.982, 5.672, 9.933], [-12.04, 5.697, 9.945], [-4.011, 5.698, 9.942], [-8.028, 5.698, 9.968], [-18.01, 1.273, 9.963], [-14.03, 1.312, 10.04], [-10.034, 1.288, 10.065], [-6.016, 1.283, 10.089], [-1.989, 1.25, 10.081], [-16.058, 4.438, 11.812], [-19.919, 4.217, 11.807], [-3.987, 4.295, 11.837], [-12.08, 4.376, 11.892], [-8.06, 4.305, 11.885], [-17.86, 2.669, 12.094], [-14.094, 2.813, 12.134], [-10.112, 2.797, 12.141], [-1.958, 2.726, 12.172], [-6.032, 2.78, 12.2], [-16.665, 0.429, 13.388], [-12.131, 5.908, 13.964], [-19.602, 5.452, 14.039], [-3.811, 5.45, 14.108], [-8.131, 5.506, 14.15], [-10.032, 1.778, 14.624], [-0.49, 2.201, 14.537], [-14.284, 1.747, 14.662], [-6.025, 1.525, 14.596], [-3.289, 2.328, 14.632], [-15.012, 4.453, 15.016], [-17.623, 2.425, 14.904], [-5.974, 4.296, 15.353], [-1.758, 4.469, 15.622], [-10.34, 4.398, 15.538], [-17.558, 5.057, 15.926], [-8.122, 2.888, 16.305], [-20.035, 0.467, 16.976], [-14.626, 0.456, 17.198], [-4.85, 0.546, 17.076], [-19.366, 3.212, 17.026], [-4.06, 3.304, 17.181], [-13.994, 3.289, 17.282], [-9.853, 0.817, 17.253], [-17.37, 1.382, 17.995], [-2.339, 1.296, 18.234], [-7.286, 1.298, 18.371], [-12.252, 1.399, 18.404], [-16.502, 4.14, 18.406], [-1.576, 4.135, 18.509], [-6.643, 4.209, 18.362], [-11.413, 4.232, 18.217], [-19.03, 4.948, 19.466], [-4.142, 4.98, 19.587], [-9.113, 5.034, 19.678], [-14.012, 4.87, 19.755], [-19.861, 2.009, 19.652], [-4.852, 2.128, 19.754], [-9.877, 2.263, 19.794], [-14.886, 2.008, 19.722], [-17.457, 2.903, 20.883], [-2.276, 2.99, 21.023], [-7.412, 3.077, 20.983], [-12.147, 3.119, 21.266], [-1.662, 5.761, 20.919], [-6.605, 5.81, 21.048], [-11.587, 5.912, 20.971], [-16.645, 5.682, 20.882], [-19.791, 3.528, 22.434], [-4.732, 3.771, 22.269], [-9.61, 3.899, 22.727], [-14.949, 3.715, 22.274], [-19.131, 0.612, 22.117], [-4.055, 0.884, 22.221], [-9.034, 0.965, 22.254], [-13.989, 1.064, 22.229]]}}, {"contact_face": "(01-12)", "contact_strains_percent": [4.1, 0.6], "area_angstrom2": 91.5, "formula": "Au45Ga24In28P52Sn12", "electron_barrier_eV": 1.12, "hole_barrier_eV": 0.61, "interface_energy_J_per_m2": 0.31, "rough_electron_barriers_at_the_semiconductors_upper_and_lower_faces_from_the_field_in_its_middle_eV": [1.04, 1.2], "k_mesh": [6, 2, 1], "largest_force_eV_per_angstrom": 0.067, "relaxation_settled": true, "thickest_mixed_layer_angstrom": 0.0, "contact_atoms": 57, "contact_atoms_over_3.6_angstrom_from_the_semiconductors": 36, "structure_from_the_learned_potential": {"lattice_angstrom": [[0.0, 5.714, 0.0], [-16.008, 0.0, 0.0], [1.677, -2.328, 38.877]], "species": ["Au", "Au", "Au", "Au", "Au", "Au", "Au", "Sn", "Au", "Au", "Au", "Au", "Au", "Au", "Sn", "Sn", "Au", "Au", "In", "In", "In", "In", "P", "P", "P", "P", "P", "P", "P", "P", "Ga", "Ga", "Ga", "Ga", "In", "In", "In", "In", "P", "P", "P", "P", "Ga", "P", "Ga", "P", "Ga", "P", "Ga", "P", "P", "In", "P", "In", "P", "In", "P", "In", "Ga", "P", "Ga", "P", "Ga", "P", "Ga", "P", "P", "In", "P", "In", "P", "In", "P", "In", "Ga", "P", "Ga", "P", "Ga", "P", "Ga", "P", "P", "In", "P", "In", "P", "In", "P", "In", "Ga", "P", "Ga", "P", "Ga", "P", "Ga", "P", "P", "P", "P", "P", "In", "In", "In", "In", "Ga", "Ga", "Ga", "Ga", "P", "P", "P", "P", "P", "P", "P", "P", "In", "In", "In", "In", "Au", "Sn", "Sn", "Sn", "Au", "Au", "Au", "Au", "Au", "Au", "Au", "Au", "Au", "Au", "Au", "Au", "Au", "Au", "Sn", "Sn", "Sn", "Au", "Au", "Au", "Au", "Au", "Au", "Au", "Au", "Au", "Au", "Au", "Au", "Au", "Au", "Au", "Sn", "Sn", "Sn"], "cartesian_positions_angstrom": [[-14.432, 0.768, -17.128], [-3.3, 0.773, -17.17], [-8.158, 0.519, -16.738], [-4.398, 3.21, -16.521], [-15.84, 3.104, -16.009], [-13.537, 4.509, -15.302], [-2.167, 4.489, -15.48], [-10.379, 5.071, -15.542], [-6.437, 4.619, -15.147], [-8.671, 2.83, -14.958], [-11.388, 2.593, -14.784], [-6.073, 1.801, -14.596], [-2.061, 1.725, -14.694], [-14.004, 1.685, -14.493], [-15.959, 5.555, -14.166], [-4.13, 5.725, -14.07], [-8.391, 0.388, -13.64], [-11.83, 6.017, -13.402], [-1.985, 2.788, -12.224], [-9.939, 2.642, -12.192], [-6.079, 2.928, -12.115], [-13.929, 2.81, -12.061], [-8.097, 4.453, -11.946], [-15.984, 4.326, -11.903], [-3.976, 4.368, -11.896], [-11.905, 4.286, -11.818], [-6.018, 1.314, -10.094], [-1.993, 1.313, -10.099], [-9.992, 1.29, -10.011], [-13.986, 1.253, -10.035], [-4.002, 5.739, -9.967], [0.001, 5.703, -9.968], [-8.02, 5.687, -9.935], [-11.964, 5.663, -9.905], [-2.001, 2.842, -8.055], [-5.993, 2.834, -8.046], [-14.011, 2.832, -8.041], [-9.996, 2.854, -8.028], [-4.0, 4.408, -7.992], [-0.001, 4.394, -7.984], [-7.987, 4.389, -7.958], [-12.008, 4.376, -7.931], [-12.006, 0.0, -6.003], [-14.007, 1.308, -6.003], [-8.004, 0.0, -6.003], [-10.005, 1.308, -6.003], [-4.002, 0.0, -6.003], [-6.003, 1.308, -6.003], [0.0, 0.0, -6.003], [-2.001, 1.308, -6.003], [-12.006, 4.406, -4.002], [-14.007, 2.857, -4.002], [-8.004, 4.406, -4.002], [-10.005, 2.857, -4.002], [-4.002, 4.406, -4.002], [-6.003, 2.857, -4.002], [0.0, 4.406, -4.002], [-2.001, 2.857, -4.002], [-12.006, 0.0, -2.001], [-14.007, 1.308, -2.001], [-8.004, 0.0, -2.001], [-10.005, 1.308, -2.001], [-4.002, 0.0, -2.001], [-6.003, 1.308, -2.001], [0.0, 0.0, -2.001], [-2.001, 1.308, -2.001], [-12.006, 4.406, 0.0], [-14.007, 2.857, 0.0], [-8.004, 4.406, 0.0], [-10.005, 2.857, 0.0], [-4.002, 4.406, 0.0], [-6.003, 2.857, 0.0], [0.0, 4.406, 0.0], [-2.001, 2.857, 0.0], [-12.006, 0.0, 2.001], [-14.007, 1.308, 2.001], [-8.004, 0.0, 2.001], [-10.005, 1.308, 2.001], [-4.002, 0.0, 2.001], [-6.003, 1.308, 2.001], [0.0, 0.0, 2.001], [-2.001, 1.308, 2.001], [-12.006, 4.406, 4.002], [-14.007, 2.857, 4.002], [-8.004, 4.406, 4.002], [-10.005, 2.857, 4.002], [-4.002, 4.406, 4.002], [-6.003, 2.857, 4.002], [0.0, 4.406, 4.002], [-2.001, 2.857, 4.002], [-12.006, 0.0, 6.003], [-14.007, 1.308, 6.003], [-8.004, 0.0, 6.003], [-10.005, 1.308, 6.003], [-4.002, 0.0, 6.003], [-6.003, 1.308, 6.003], [0.0, 0.0, 6.003], [-2.001, 1.308, 6.003], [-16.013, 4.382, 7.974], [-12.02, 4.377, 7.954], [-7.989, 4.386, 7.955], [-4.01, 4.403, 7.993], [-2.011, 2.839, 8.045], [-10.005, 2.856, 8.021], [-5.997, 2.829, 8.048], [-14.017, 2.824, 8.047], [-16.002, 5.684, 9.954], [-8.01, 5.687, 9.924], [-4.035, 5.73, 9.965], [-12.0, 5.678, 9.92], [-10.011, 1.266, 9.992], [-14.001, 1.261, 10.062], [-2.004, 1.271, 10.059], [-6.028, 1.334, 10.11], [-15.974, 4.247, 11.848], [-11.959, 4.247, 11.802], [-4.003, 4.355, 11.899], [-8.083, 4.458, 11.92], [-2.022, 2.762, 12.135], [-13.955, 2.703, 12.184], [-9.902, 2.685, 12.098], [-6.085, 2.907, 12.194], [-8.7, 6.071, 13.553], [-16.026, 5.41, 14.119], [-4.068, 0.088, 14.019], [-11.542, 5.522, 14.001], [-1.909, 1.65, 14.554], [-13.844, 1.272, 14.465], [-6.213, 1.587, 14.544], [-8.711, 2.736, 14.853], [-2.216, 4.324, 15.514], [-6.457, 4.38, 15.096], [-15.771, 2.957, 15.711], [-11.411, 2.672, 14.636], [-9.713, -0.63, 16.051], [-4.488, 5.385, 16.842], [-14.688, -0.332, 16.642], [-7.374, 0.585, 16.978], [-12.033, 0.558, 17.148], [-1.551, 0.823, 17.248], [-8.052, 3.279, 17.554], [-12.996, 3.163, 16.815], [-3.309, 2.925, 17.69], [-9.739, 1.186, 18.564], [-15.041, 1.816, 18.29], [-5.45, 1.55, 18.703], [-10.756, 3.997, 18.434], [-0.659, 4.141, 18.343], [-6.008, 4.377, 19.086], [-8.454, 5.044, 20.332], [-13.48, 4.861, 19.193], [-3.129, 5.316, 19.451], [-12.526, 1.911, 19.709], [-1.599, 1.953, 19.918], [-7.671, 2.029, 20.426], [-10.247, 3.016, 21.033], [-15.032, 2.858, 20.918], [-4.06, 3.057, 20.83], [-10.788, 0.317, 21.453], [0.358, 0.028, 20.68], [-5.367, 0.57, 21.384]]}, "structure_relaxed_in_r2scan": {"lattice_angstrom": [[0.0, 5.714, 0.0], [-16.008, 0.0, 0.0], [1.667, -2.213, 38.912]], "species": ["Au", "Au", "Au", "Au", "Au", "Au", "Au", "Sn", "Au", "Au", "Au", "Au", "Au", "Au", "Sn", "Sn", "Au", "Au", "In", "In", "In", "In", "P", "P", "P", "P", "P", "P", "P", "P", "Ga", "Ga", "Ga", "Ga", "In", "In", "In", "In", "P", "P", "P", "P", "Ga", "P", "Ga", "P", "Ga", "P", "Ga", "P", "P", "In", "P", "In", "P", "In", "P", "In", "Ga", "P", "Ga", "P", "Ga", "P", "Ga", "P", "P", "In", "P", "In", "P", "In", "P", "In", "Ga", "P", "Ga", "P", "Ga", "P", "Ga", "P", "P", "In", "P", "In", "P", "In", "P", "In", "Ga", "P", "Ga", "P", "Ga", "P", "Ga", "P", "P", "P", "P", "P", "In", "In", "In", "In", "Ga", "Ga", "Ga", "Ga", "P", "P", "P", "P", "P", "P", "P", "P", "In", "In", "In", "In", "Au", "Sn", "Sn", "Sn", "Au", "Au", "Au", "Au", "Au", "Au", "Au", "Au", "Au", "Au", "Au", "Au", "Au", "Au", "Sn", "Sn", "Sn", "Au", "Au", "Au", "Au", "Au", "Au", "Au", "Au", "Au", "Au", "Au", "Au", "Au", "Au", "Au", "Sn", "Sn", "Sn"], "cartesian_positions_angstrom": [[-14.629, 0.623, -17.303], [-3.673, 0.477, -16.926], [-8.324, 0.353, -16.709], [-4.339, 3.254, -16.657], [-15.984, 2.931, -16.346], [-13.816, 4.463, -15.39], [-2.13, 4.407, -15.36], [-10.435, 4.994, -15.223], [-6.332, 4.653, -15.179], [-8.533, 2.834, -15.387], [-11.129, 2.283, -14.672], [-5.979, 1.861, -14.667], [-2.008, 1.67, -14.702], [-14.041, 1.758, -14.682], [-15.966, 5.546, -14.11], [-4.113, 5.758, -13.982], [-8.291, 0.523, -13.666], [-12.324, 5.918, -13.31], [-1.989, 2.773, -12.223], [-9.892, 2.744, -12.172], [-6.098, 2.936, -12.17], [-13.905, 2.697, -12.112], [-8.072, 4.547, -11.979], [-15.952, 4.261, -11.882], [-3.98, 4.347, -11.86], [-11.939, 4.241, -11.746], [-6.019, 1.349, -10.104], [-1.988, 1.294, -10.097], [-9.999, 1.302, -10.039], [-14.003, 1.23, -10.019], [-4.01, 5.747, -9.953], [-0.002, 5.66, -9.962], [-8.008, 5.717, -9.943], [-11.977, 5.659, -9.887], [-2.005, 2.832, -8.055], [-5.996, 2.844, -8.041], [-14.015, 2.828, -8.041], [-9.992, 2.85, -8.029], [-4.001, 4.408, -7.99], [-0.008, 4.379, -7.973], [-7.992, 4.401, -7.977], [-12.004, 4.368, -7.922], [-12.006, 0.0, -6.003], [-14.007, 1.308, -6.003], [-8.004, 0.0, -6.003], [-10.005, 1.308, -6.003], [-4.002, 0.0, -6.003], [-6.003, 1.308, -6.003], [0.0, 0.0, -6.003], [-2.001, 1.308, -6.003], [-12.006, 4.406, -4.002], [-14.007, 2.857, -4.002], [-8.004, 4.406, -4.002], [-10.005, 2.857, -4.002], [-4.002, 4.406, -4.002], [-6.003, 2.857, -4.002], [0.0, 4.406, -4.002], [-2.001, 2.857, -4.002], [-12.006, 0.0, -2.001], [-14.007, 1.308, -2.001], [-8.004, 0.0, -2.001], [-10.005, 1.308, -2.001], [-4.002, 0.0, -2.001], [-6.003, 1.308, -2.001], [0.0, 0.0, -2.001], [-2.001, 1.308, -2.001], [-12.006, 4.406, 0.0], [-14.007, 2.857, 0.0], [-8.004, 4.406, 0.0], [-10.005, 2.857, 0.0], [-4.002, 4.406, 0.0], [-6.003, 2.857, 0.0], [0.0, 4.406, 0.0], [-2.001, 2.857, 0.0], [-12.006, 0.0, 2.001], [-14.007, 1.308, 2.001], [-8.004, 0.0, 2.001], [-10.005, 1.308, 2.001], [-4.002, 0.0, 2.001], [-6.003, 1.308, 2.001], [0.0, 0.0, 2.001], [-2.001, 1.308, 2.001], [-12.006, 4.406, 4.002], [-14.007, 2.857, 4.002], [-8.004, 4.406, 4.002], [-10.005, 2.857, 4.002], [-4.002, 4.406, 4.002], [-6.003, 2.857, 4.002], [0.0, 4.406, 4.002], [-2.001, 2.857, 4.002], [-12.006, 0.0, 6.003], [-14.007, 1.308, 6.003], [-8.004, 0.0, 6.003], [-10.005, 1.308, 6.003], [-4.002, 0.0, 6.003], [-6.003, 1.308, 6.003], [0.0, 0.0, 6.003], [-2.001, 1.308, 6.003], [-15.997, 4.389, 7.978], [-11.998, 4.38, 7.948], [-7.972, 4.394, 7.971], [-4.004, 4.4, 7.987], [-1.998, 2.848, 8.035], [-9.98, 2.863, 8.016], [-5.989, 2.823, 8.055], [-14.001, 2.835, 8.03], [-15.972, 5.691, 9.954], [-7.979, 5.703, 9.939], [-4.012, 5.73, 9.951], [-11.967, 5.703, 9.894], [-9.976, 1.285, 9.998], [-13.97, 1.28, 10.046], [-1.979, 1.273, 10.044], [-6.003, 1.341, 10.134], [-15.95, 4.27, 11.86], [-11.882, 4.294, 11.778], [-3.95, 4.349, 11.874], [-8.049, 4.45, 11.923], [-1.984, 2.759, 12.117], [-13.896, 2.768, 12.136], [-9.847, 2.675, 12.12], [-6.037, 2.929, 12.227], [-8.554, 5.942, 13.704], [-15.945, 5.416, 14.138], [-4.025, 0.047, 13.994], [-11.51, 5.589, 13.936], [-1.89, 1.646, 14.555], [-13.789, 1.306, 14.39], [-6.079, 1.613, 14.592], [-8.562, 2.756, 14.841], [-2.142, 4.379, 15.506], [-6.247, 4.408, 15.13], [-15.7, 2.93, 15.64], [-11.276, 2.559, 14.568], [-10.07, -0.917, 16.094], [-4.266, 5.467, 17.053], [-14.4, -0.432, 16.511], [-7.76, 0.567, 16.717], [-11.96, 0.47, 17.678], [-1.457, 0.898, 17.289], [-8.217, 3.319, 17.603], [-12.81, 3.016, 16.805], [-3.638, 2.694, 17.279], [-9.626, 1.224, 18.834], [-14.922, 1.771, 18.173], [-5.918, 1.728, 18.529], [-10.921, 3.781, 18.691], [-0.538, 4.092, 18.087], [-6.196, 4.642, 18.885], [-8.61, 4.79, 20.321], [-14.024, 4.937, 19.268], [-2.814, 5.182, 19.494], [-12.725, 1.7, 20.12], [-1.993, 2.252, 19.659], [-7.69, 1.708, 20.84], [-10.299, 2.829, 21.339], [-15.346, 2.871, 20.797], [-4.442, 3.12, 20.633], [-10.832, 0.128, 21.716], [-0.279, 0.099, 20.769], [-5.181, 0.39, 21.174]]}}], "run_times": ["structure search with the learned potential PET-MAD, 2 runs (161 to 208 atoms): 759 to 999 s each on 16 vCPUs (AMD EPYC).", "r²SCAN relaxation in our DFT code (208 atoms): 227 s on 60 vCPUs (AMD EPYC).", "r²SCAN single point in our DFT code (208 atoms): 1,147 s on 60 vCPUs (Intel Xeon).", "r²SCAN relaxation in our DFT code (161 atoms): 874 s on 16 vCPUs (Intel Xeon).", "r²SCAN single point in our DFT code (161 atoms): 181 s on 60 vCPUs (Intel Xeon)."]}